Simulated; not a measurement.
{"formula": "CrFe4Pd15", "space_group": "P4/mmm", "property": "plasma frequency and Fermi velocity", "method": {"name": "r²SCAN", "program": "The DFT code and BoltzTraP2 26.3.1", "known_error": "In our tests on 28 metals, its plasma frequencies missed the measured ones by 13% in the median and were mostly too high, most of all in the magnets Fe and FeSn, at 1.7 and 2.6 times the measured."}, "notes": ["BoltzTraP2 interpolated the bands from 3250 irreducible k-points. The sums over the Fermi surface are at 300 K, without spin–orbit coupling. The plasma frequency is Drude's, unscreened. All electrons are taken to have one mean free path λ, which isn't calculated. Correlations that make electrons heavier are left out.", "These are the figures of the magnetic order that is given, and can change much with that order.", "The remaining notes are on the crystal's structure and ground state.", "r²SCAN puts the magnetic metals Cr, Fe and Co too low in energy beside many of their compounds, so one that has been made can seem unstable, most of all where that element is among its competing phases.", "r²SCAN can give a metal moments that are too large, or that the real one lacks, and can choose the wrong order."], "caution": "The crystal's structure or ground state is in some doubt; see the notes after the results.", "values": {"plasma_frequency_eV": 4.33, "rms_fermi_velocity_1e5_m_per_s": 3.97, "resistivity_times_mean_free_path_1e-16_ohm_m2": 14.5, "lowest_plasma_frequency_eV": 3.95, "highest_plasma_frequency_eV": 4.5, "resistivity_times_mean_free_path_along_best_axis_1e-16_ohm_m2": 12.7, "resistivity_times_mean_free_path_along_worst_axis_1e-16_ohm_m2": 20.2, "spin_polarisation_of_current_percent": 55}, "structure": {"cell": {"a": 3.869, "c": 19.335}, "sites": [["Cr", "1a", 0, 0, 0], ["Fe", "2g", 0, 0, 0.2002], ["Fe", "2g", 0, 0, 0.4002], ["Pd", "1c", 0.5, 0.5, 0], ["Pd", "2e", 0, 0.5, 0.5], ["Pd", "2h", 0.5, 0.5, 0.2019], ["Pd", "2h", 0.5, 0.5, 0.4007], ["Pd", "4i", 0, 0.5, 0.1035], ["Pd", "4i", 0, 0.5, 0.3014]], "relaxed_in": "r²SCAN", "starting_structure": "a calculated one from the Alexandria database"}, "ground_state": {"method": "r²SCAN", "program": "dft", "energy_above_hull_meV_per_atom": 10, "magnetic_order": "ferrimagnetic", "kind_of_order_is_decided_in_this_method": false}, "notes_on_the_results": {"notes": ["The plasma frequency is 4.50 eV in the ab plane and 3.95 along c, with a root mean square of 4.33.", "The resistivity times λ is 12.7 × 10⁻¹⁶ Ω m² in the ab plane and 20.2 along c, with a harmonic mean of 14.5.", "The mean plasma frequency is 3.81 eV for the majority spin and 2.05 eV for the minority spin, which add in squares. In these sums the two spins have 0.13 and 0.53 states per eV and atom, with root-mean-square velocities of 7.83 and 2.10 × 10⁵ m/s. With one relaxation time, the current's spin polarisation is 55%, in favour of the majority spin.", "The remaining notes are on the crystal's structure and ground state.", "The magnetic order is undecided, since the lowest states are too close to rank with confidence."]}, "run_times": {"this_property": ["r²SCAN single point with band energies, 38 runs (20 atoms, 864 k-points, spin-polarised): from 75 s (bands at 203 k-points) to 6.6 min (bands at 160 k-points) on 16 vCPUs, summing to 2.0 h.", "BoltzTraP2, band interpolation and Boltzmann transport, 5 runs (20 atoms): from 15 s (38 bands, 44 irreducible k-points) to 32 s (38 bands, 1,224 irreducible k-points) on 4 vCPUs (AMD EPYC), summing to 1.9 min.", "BoltzTraP2, band interpolation and Boltzmann transport (20 atoms, 39 bands, 3,250 irreducible k-points): 80 s on 32 vCPUs (Intel Xeon).", "Together these used 33 vCPU-hours."]}}